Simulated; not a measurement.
{"formula": "Sr3Th2NpN6", "space_group": "C2/m", "property": "band gap", "method": {"name": "HSE06, without phonons or spin–orbit coupling", "program": "dft", "known_error": "We have no test on such magnets, and in our tests on four magnetic dioxides of actinides HSE06 missed the measured gap by 0.3 eV on average."}, "notes": ["Spin–orbit coupling, which is left out, splits a partly filled f shell, and may change this gap markedly.", "Coordinates of k are in the reciprocal axes of the conventional cell.", "The remaining notes are on the crystal's structure and ground state.", "A partly filled 5f shell has several states in r²SCAN, and a calculation can end in one that is up to 0.1 eV per atom above the lowest, with another gap and another ranking of the magnetic orders.", "The ground state's moments on neptunium are the spins alone, without the orbital moments that spin–orbit coupling brings. The real moments on neptunium, and their order, may be quite different, or they may vanish.", "r²SCAN puts the filled 5f levels of neptunium too high and the empty ones too low, so the real gap may be much wider than r²SCAN's.", "r²SCAN can choose the wrong magnetic order, or give one to a crystal that really has none."], "caution": "The crystal's structure or ground state is in some doubt; see the notes after the results.", "values": {"band_gap_eV": 1.27, "gap_type": "direct", "valence_top_at": "zone-boundary point k = (0.5, 0.5, −0.5)", "conduction_bottom_at": "zone-boundary point k = (0.5, 0.5, −0.5)", "least_direct_gap_eV": 1.27, "band_gap_with_spin_orbit_eV": null}, "structure": {"cell": {"a": 6.382, "b": 11.055, "c": 6.413, "beta": 109.35}, "sites": [["Sr", "2a", 0, 0, 0], ["Sr", "4g", 0, 0.3354, 0], ["Th", "4h", 0, 0.1668, 0.5], ["Np", "2d", 0, 0.5, 0.5], ["N", "4i", 0.244, 0, 0.7081], ["N", "8j", 0.2321, 0.3373, 0.7081]], "relaxed_in": "r²SCAN", "starting_structure": "a calculated one from the Alexandria database"}, "ground_state": {"method": "r²SCAN", "program": "dft", "energy_above_hull_meV_per_atom": 9, "band_gap_eV": 0.37, "band_gap_with_spin_orbit_eV": 0.26, "magnetic_order": "ferromagnetic", "kind_of_order_is_decided_in_this_method": false}, "notes_on_the_results": {"notes": ["Both edges belong to the majority spin.", "The conduction bands are as low at the zone-boundary point k = (0, 1, 0), to within 0.01 eV.", "HSE06 with spin–orbit coupling isn't set up here for magnets. The change that the coupling makes in r²SCAN would leave a gap of 1.16 eV, but what it does to this partly filled shell there needn't hold in HSE06.", "The remaining notes are on the crystal's structure and ground state.", "The magnetic order is undecided, since the lowest states are too close to rank with confidence.", "The gap depends on the order: in r²SCAN and on the same k-points, another state, with opposed spins and no net moment, has a gap that is 0.08 eV wider."]}, "run_times": {"this_property": ["HSE06 single point with band energies, 2 runs (12 atoms, 36 k-points, bands at 4 k-points, spin-polarised): 3.7 to 6.2 min each on 16 vCPUs (Intel Xeon).", "PBEsol+U single point, 2 runs (12 atoms, 18 k-points, spin-polarised): 18 to 24 s each on 4 vCPUs (Intel Xeon).", "PBEsol+U search for the lowest filling of the orbitals (12 atoms, 18 k-points, spin-polarised, light settings): 79 s on 4 vCPUs (Intel Xeon).", "Together these used 2.8 vCPU-hours."]}}